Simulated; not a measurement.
{"material": "amorphous SiO₂/largely crystalline HfO₂ with an oxide layer of 75% Th and 25% Ba", "family": "dipole layers between amorphous silica and largely crystalline hafnia", "design": {"dopant": "Th", "codopant": "Ba", "share": 25}, "added_cations_1e14_per_cm2": {"Ba": 1.81, "Th": 5.44}, "method": "Learned potentials made this structure. NEP89 quenched the two films, and PET-MAD relaxed them, and then, with every mass set to 25 u, melted the middle of the stack at 5000 K, held it at 3200 K for 4.5 ps, cooled it to 1400 K in 9 ps and then to 100 K, and relaxed it. r²SCAN at 500 eV (PAW, Γ point, dipole correction) then relaxed it for up to 12 steps, towards 0.12 eV/Å. Atoms tagged 0 stayed where the potentials put them, and those tagged 2 moved as one body. The undoped stacks' and crystalline oxides' values were calculated beforehand in the DFT code, with the same PAW files. A threshold shift is the vacuum step of a blank, which is the same stack with a layer of HfO₂, less this stack's.", "check_against_measurements": "This method missed its check: for six elements, differences between mean shifts were 0.32 V off, where 0.25 was allowed and predicting no change gives 0.44. That supports a large change's direction, and not its size. The other quantities are unchecked. No measured shift was compared for Ba. No measured shift was compared for Th.", "limits": "There is no silicon channel, gate metal or fixed charge, and the layer was put at the interface by hand. The potentials have no explicit long-range electrostatics. PET-MAD's energies favour large dipoles more than r²SCAN's do, so it probably exaggerates differences between layers. The slab's free faces can set its gap. The melt's height is fixed by an assumed volume for each oxide, which the added thickness mostly repeats.", "note": "This is one small glass. Its step scatters from glass to glass by 0.6 to 1.2 V, depending on the layer, so only the mean of many is a prediction. A state's shares are as the DFT code divides it among the atoms, and another division would give other shares.", "zero_of_the_shifts": "The blank only adds HfO₂ to HfO₂, which should shift nothing, yet its vacuum step lies 0.26 ± 0.05 V from that of the stack with no layer, for an unknown cause. So the zero of these shifts is unsure by about that much, and those from the blank were mostly more negative than the measured ones.", "threshold_shift_of_all_cells_V": {"mean": -0.793, "standard_error": 0.072, "cells": 128, "mean_from_the_stack_with_no_layer": -0.529}, "r2SCAN": {"vacuum_step_hafnia_less_silica_eV": 0.561, "slab_gap_eV": 3.472, "highest_filled_state_shares": {"Si": 0.0, "O": 0.94, "Hf": 0.03, "Ba": 0.0, "Th": 0.02}, "lowest_empty_state_shares": {"Si": 0.33, "O": 0.66, "Hf": 0.0, "Ba": 0.01, "Th": 0.0}, "threshold_shift_V": -1.801, "largest_force_left_eV_per_angstrom": 0.639, "dopants": {"Ba": {"effective_coordination_number": 5.47, "oxygen_bond_angstrom": 2.661, "share_of_its_oxygens_on_Si": 0.54, "share_of_its_oxygens_on_Hf": 0.69}, "Th": {"effective_coordination_number": 5.52, "oxygen_bond_angstrom": 2.307, "share_of_its_oxygens_on_Si": 0.41, "share_of_its_oxygens_on_Hf": 0.63}}, "Si_O_Si_bridges": 41, "oxygens_on_one_Si": 14, "O_O_bonds": 0}, "structure_from_the_learned_potentials": {"cell_angstrom": [10.5, 10.5, 30.0], "elements": "Si Si O O O O Si Si O Si Si Si O O Si O O O O O Si Si Si O Si Si O O Si Si O Si O O O O O Si Si O O O O O O O O O O O Si O Si O O O Si O O O Si O O O O O O O O Si Si O O O O O Hf Hf Hf O O O Hf O O O O O Hf O Hf O Hf O O O O Hf O O Hf O Hf Hf Hf O O Hf Hf O Hf O O O O O Hf O O O O O Hf Hf Hf O Hf O Hf O O O O O O Hf O O O O O Hf O Hf O O Ba Th O Th O O Th Th O O O O O O Th Ba Th O O O", "tags": "1110111010001000001010101001111100010000111001100100101001011110011001011121111112121222212121211222122211121122221211122121211222111122222211211111111111111111111111", "positions_angstrom": [[2.498, 9.399, 12.866], [8.113, 1.093, 9.358], [2.173, 5.764, 9.756], [2.651, 1.291, 7.387], [1.706, 10.357, 13.914], [9.56, 6.146, 17.495], [5.421, 7.062, 10.565], [8.625, 1.405, 6.277], [8.336, 9.64, 17.373], [2.862, 2.906, 7.317], [1.826, 6.92, 8.67], [10.411, 3.842, 6.228], [2.898, 4.502, 13.752], [6.499, 3.457, 7.551], [7.624, 4.631, 7.595], [4.256, 3.054, 6.396], [7.015, 5.874, 6.771], [8.949, 10.359, 5.855], [4.863, 5.744, 9.706], [7.37, 8.236, 5.729], [9.139, 0.417, 12.116], [3.783, 0.12, 7.424], [3.498, 4.804, 9.851], [3.461, 9.398, 6.393], [7.055, 0.546, 14.324], [7.291, 8.768, 8.935], [8.755, 1.414, 7.92], [10.072, 3.992, 13.867], [10.255, 3.231, 12.483], [7.88, 3.922, 10.487], [10.005, 1.621, 12.796], [7.42, 5.62, 15.584], [2.096, 7.242, 5.524], [6.136, 8.044, 8.045], [7.091, 1.838, 5.791], [6.112, 8.353, 18.787], [9.135, 4.276, 7.14], [0.604, 6.722, 6.011], [6.324, 7.329, 6.582], [3.176, 3.6, 8.776], [1.962, 7.881, 12.976], [7.612, 0.613, 12.71], [7.345, 2.411, 9.974], [7.843, 4.937, 9.158], [9.776, 2.42, 5.645], [6.868, 7.887, 10.271], [1.671, 8.333, 9.451], [1.421, 3.504, 6.81], [3.222, 7.095, 7.847], [9.32, 3.687, 11.188], [3.409, 7.758, 6.369], [8.639, 8.682, 7.976], [6.861, 5.694, 12.659], [4.869, 7.239, 5.86], [4.197, 8.121, 10.548], [10.0, 7.893, 5.746], [8.78, 8.806, 6.328], [2.54, 9.96, 11.289], [7.026, 10.352, 9.183], [6.852, 4.346, 11.673], [2.766, 3.477, 12.532], [3.361, 2.047, 12.942], [3.666, 4.018, 11.25], [5.224, 0.85, 7.2], [3.758, 9.966, 8.885], [9.729, 9.501, 12.477], [7.899, 4.228, 16.302], [0.204, 5.249, 5.391], [0.657, 6.54, 7.629], [3.005, 9.076, 10.022], [5.748, 2.313, 6.679], [9.148, 0.621, 10.486], [0.825, 6.422, 14.911], [3.641, 4.938, 19.47], [7.954, 2.535, 24.604], [2.057, 1.744, 15.615], [7.884, 5.73, 18.685], [5.25, 4.174, 20.345], [5.007, 7.982, 20.361], [3.878, 9.907, 20.021], [0.887, 9.567, 17.212], [2.704, 6.04, 24.598], [10.04, 7.644, 20.528], [10.395, 2.538, 24.547], [8.118, 1.23, 15.347], [7.956, 6.034, 24.599], [2.697, 9.539, 24.601], [10.349, 7.79, 22.59], [9.1, 7.787, 24.177], [1.03, 6.035, 20.869], [6.513, 9.535, 23.076], [0.628, 2.558, 20.981], [9.101, 0.784, 24.179], [6.402, 4.269, 18.709], [7.626, 4.281, 22.787], [6.334, 9.562, 20.981], [9.168, 9.518, 20.77], [3.847, 0.786, 24.177], [5.099, 0.785, 22.592], [7.628, 0.782, 22.791], [9.802, 8.238, 17.205], [5.1, 7.784, 22.59], [3.847, 7.788, 24.174], [3.85, 4.287, 24.178], [10.473, 0.704, 20.465], [6.426, 2.535, 21.015], [0.932, 4.376, 18.756], [1.264, 6.04, 23.071], [3.604, 0.802, 14.678], [5.992, 6.154, 20.764], [6.514, 6.034, 23.076], [7.627, 7.786, 22.789], [5.099, 4.285, 22.594], [10.351, 0.786, 22.591], [1.142, 9.373, 20.867], [10.396, 6.039, 24.544], [2.17, 5.975, 18.778], [10.047, 2.409, 16.801], [4.068, 2.447, 20.053], [2.377, 7.79, 22.782], [2.379, 0.789, 22.785], [6.855, 6.552, 16.79], [6.513, 2.532, 23.077], [7.737, 9.715, 19.351], [1.261, 9.539, 23.071], [8.88, 3.923, 18.981], [5.198, 0.929, 20.437], [10.391, 9.539, 24.546], [1.264, 2.538, 23.073], [2.702, 2.539, 24.602], [1.429, 0.745, 19.118], [0.746, 7.709, 18.84], [6.844, 9.492, 14.701], [9.822, 8.848, 15.26], [5.138, 9.535, 24.544], [9.101, 4.283, 24.174], [5.144, 2.535, 24.55], [5.146, 6.039, 24.55], [7.949, 9.535, 24.609], [2.378, 4.288, 22.787], [3.348, 7.631, 19.244], [10.317, 4.335, 20.394], [10.35, 4.284, 22.588], [2.106, 9.373, 19.066], [2.264, 5.495, 16.82], [8.246, 6.433, 12.42], [5.2, 1.11, 11.546], [10.428, 4.637, 16.072], [6.475, 5.41, 14.236], [0.121, 0.596, 15.515], [8.797, 6.249, 15.039], [8.917, 1.052, 19.276], [3.011, 6.462, 14.726], [7.882, 2.32, 17.644], [4.175, 7.624, 16.017], [6.34, 0.712, 18.743], [5.585, 6.565, 12.1], [5.622, 1.319, 14.213], [4.255, 0.062, 16.402], [1.265, 3.386, 11.928], [9.932, 7.493, 13.481], [2.725, 2.634, 17.969], [5.795, 8.93, 16.579], [8.93, 5.902, 20.532], [8.596, 7.81, 19.03], [4.008, 9.676, 13.406]]}, "structure_after_r2SCAN": {"cell_angstrom": [10.5, 10.5, 30.0], "elements": "Si Si O O O O Si Si O Si Si Si O O Si O O O O O Si Si Si O Si Si O O Si Si O Si O O O O O Si Si O O O O O O O O O O O Si O Si O O O Si O O O Si O O O O O O O O Si Si O O O O O Hf Hf Hf O O O Hf O O O O O Hf O Hf O Hf O O O O Hf O O Hf O Hf Hf Hf O O Hf Hf O Hf O O O O O Hf O O O O O Hf Hf Hf O Hf O Hf O O O O O O Hf O O O O O Hf O Hf O O Ba Th O Th O O Th Th O O O O O O Th Ba Th O O O", "tags": "1110111010001000001010101001111100010000111001100100101001011110011001011121111112121222212121211222122211121122221211122121211222111122222211211111111111111111111111", "positions_angstrom": [[2.645, 9.44, 12.769], [8.098, 1.114, 9.352], [2.175, 5.758, 9.747], [2.651, 1.291, 7.387], [1.891, 10.4, 13.814], [9.966, 6.044, 17.232], [5.435, 7.051, 10.553], [8.625, 1.405, 6.277], [9.058, 9.677, 16.919], [2.862, 2.906, 7.317], [1.826, 6.92, 8.67], [10.411, 3.842, 6.228], [2.741, 4.492, 13.706], [6.499, 3.457, 7.551], [7.624, 4.631, 7.595], [4.256, 3.054, 6.396], [7.015, 5.874, 6.771], [8.949, 10.359, 5.855], [4.871, 5.754, 9.666], [7.37, 8.236, 5.729], [9.224, 0.456, 12.023], [3.783, 0.12, 7.424], [3.515, 4.806, 9.852], [3.461, 9.398, 6.393], [7.224, 0.601, 14.27], [7.291, 8.768, 8.935], [8.755, 1.414, 7.92], [10.23, 4.207, 13.567], [10.374, 3.246, 12.322], [7.931, 3.905, 10.461], [10.082, 1.661, 12.726], [7.794, 5.718, 15.436], [2.096, 7.242, 5.524], [6.136, 8.044, 8.045], [7.091, 1.838, 5.791], [6.87, 8.299, 18.482], [9.135, 4.276, 7.14], [0.604, 6.722, 6.011], [6.324, 7.329, 6.582], [3.176, 3.6, 8.776], [2.132, 7.91, 12.765], [7.698, 0.688, 12.631], [7.317, 2.424, 9.946], [7.843, 4.937, 9.158], [9.776, 2.42, 5.645], [6.871, 7.885, 10.254], [1.674, 8.331, 9.451], [1.421, 3.504, 6.81], [3.222, 7.095, 7.847], [9.424, 3.644, 11.014], [3.409, 7.758, 6.369], [8.639, 8.682, 7.976], [7.018, 5.744, 12.58], [4.869, 7.239, 5.86], [4.204, 8.102, 10.536], [10.0, 7.893, 5.746], [8.78, 8.806, 6.328], [2.597, 10.046, 11.217], [7.026, 10.352, 9.183], [6.964, 4.349, 11.672], [2.823, 3.441, 12.514], [3.544, 2.079, 12.942], [3.728, 4.077, 11.268], [5.224, 0.85, 7.2], [3.758, 9.966, 8.885], [9.785, 9.5, 12.189], [8.388, 4.299, 15.929], [0.204, 5.249, 5.391], [0.657, 6.54, 7.629], [3.02, 9.071, 10.014], [5.748, 2.313, 6.679], [9.213, 0.712, 10.405], [1.095, 6.792, 15.108], [4.222, 5.117, 19.322], [8.687, 2.597, 24.104], [2.29, 1.816, 15.474], [8.357, 5.909, 18.59], [5.833, 4.195, 19.951], [5.601, 8.089, 19.93], [4.532, 9.895, 19.603], [1.349, 9.486, 16.656], [3.437, 6.101, 24.098], [10.834, 7.797, 20.023], [11.129, 2.6, 24.047], [8.282, 1.35, 15.215], [8.689, 6.095, 24.1], [3.43, 9.6, 24.102], [11.083, 7.852, 22.091], [9.834, 7.848, 23.677], [1.766, 6.127, 20.382], [7.247, 9.596, 22.577], [1.34, 2.628, 20.442], [9.834, 0.846, 23.679], [6.88, 4.324, 18.269], [8.36, 4.343, 22.288], [7.006, 9.639, 20.511], [9.854, 9.597, 20.327], [4.581, 0.848, 23.677], [5.833, 0.847, 22.093], [8.362, 0.844, 22.291], [10.366, 8.031, 16.615], [5.834, 7.846, 22.09], [4.581, 7.849, 23.674], [4.583, 4.349, 23.679], [11.159, 0.751, 19.96], [7.101, 2.544, 20.483], [1.473, 4.519, 18.263], [1.997, 6.101, 22.571], [3.699, 0.714, 14.68], [6.81, 6.165, 20.278], [7.247, 6.095, 22.576], [8.361, 7.848, 22.289], [5.833, 4.347, 22.094], [11.084, 0.848, 22.092], [1.85, 9.442, 20.29], [11.13, 6.1, 24.044], [2.838, 6.09, 18.384], [10.339, 2.554, 16.563], [4.702, 2.485, 19.611], [3.111, 7.852, 22.283], [3.112, 0.851, 22.286], [7.219, 6.575, 16.675], [7.246, 2.594, 22.577], [8.462, 9.764, 18.872], [1.994, 9.601, 22.572], [9.308, 4.045, 18.86], [5.824, 0.931, 19.972], [11.125, 9.601, 24.047], [1.998, 2.6, 22.574], [3.436, 2.6, 24.103], [1.989, 0.775, 18.489], [1.48, 7.711, 18.267], [7.111, 9.525, 14.581], [10.124, 8.995, 14.756], [5.872, 9.596, 24.045], [9.834, 4.345, 23.675], [5.878, 2.596, 24.051], [5.88, 6.1, 24.05], [8.682, 9.597, 24.11], [3.112, 4.35, 22.288], [4.146, 7.739, 18.484], [10.939, 4.439, 19.961], [11.084, 4.346, 22.089], [2.802, 9.476, 18.249], [2.999, 5.482, 16.467], [8.366, 6.498, 12.217], [5.259, 1.014, 11.527], [10.878, 4.617, 15.838], [6.749, 5.474, 14.161], [0.226, 0.598, 15.428], [9.054, 6.58, 14.899], [9.512, 1.12, 18.87], [3.286, 6.499, 14.485], [8.229, 2.525, 17.507], [4.719, 7.63, 15.468], [6.876, 0.64, 18.221], [5.65, 6.54, 12.078], [5.72, 1.247, 14.323], [4.175, -0.181, 16.488], [1.392, 3.234, 11.777], [10.169, 7.516, 13.197], [3.239, 2.795, 17.652], [6.124, 8.856, 16.424], [9.678, 6.093, 20.223], [9.337, 7.899, 18.582], [4.173, 9.691, 13.254]]}, "run_times": ["melt and quench of 2 cells with the learned potential PET-MAD, 64 runs (166 atoms): 2,287 to 4,981 s each on 4 vCPUs (AMD EPYC, Intel Xeon).", "r²SCAN relaxation, 128 runs (166 atoms): 161 to 1,592 s each on 16 vCPUs (AMD EPYC, Intel Xeon).", "HSE06 single point, 4 runs (166 atoms): 442 to 631 s each on 16 vCPUs (AMD EPYC)."]}